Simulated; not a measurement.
{"formula": "YB3O6", "space_group": "Ibam", "property": "lattice thermal conductivity", "of": {"temperature_K": 300}, "method": {"name": "harmonic phonons by finite displacements in r²SCAN", "program": "Our DFT code for the forces and phonopy 4.13 for the interpolation, with our own scripts for the force constants and sums", "known_error": "In our tests of r²SCAN, 11 of 136 crystals with a measured structure had an imaginary mode, and in 7 crystals whose lowest mode was at 20i to 73i cm⁻¹, VASP's lay within 9 cm⁻¹ of it."}, "notes": ["Wavevectors q are in the reciprocal axes of the conventional cell.", "The remaining notes are on the crystal's structure and ground state.", "The gap in r²SCAN is typically 20 to 30% too narrow, by our tests."], "structure": {"cell": {"a": 6.063, "b": 8.327, "c": 7.759}, "sites": [["Y", "4a", 0, 0, 0.25], ["B", "4b", 0.5, 0, 0.25], ["B", "8j", 0.1199, 0.3142, 0], ["O", "8j", 0.0664, 0.1588, 0], ["O", "16k", 0.1529, 0.3997, 0.1519]], "relaxed_in": "r²SCAN", "starting_structure": "a calculated one from the Alexandria database"}, "values": {"conductivity_W_per_m_K": null}, "ground_state": {"method": "r²SCAN", "program": "our DFT code", "energy_above_hull_meV_per_atom": 0, "magnetic_order": "none"}, "notes_on_the_results": {"notes": ["No conductivity was calculated, since the Boltzmann equation needs every phonon to be real.", "There are imaginary modes at 1 of the 5 wavevectors that were calculated. The lowest calculated mode is 62i cm⁻¹ at the zone-boundary point q = (0, 0, 1). It has 90% of its kinetic energy on O. O moves furthest. So the crystal would distort at 0 K, unless zero-point motion prevents it. Heat can make such a structure stable, which harmonic phonons can't show."]}, "run_times": {"this_property": ["Our DFT code, r²SCAN single point, 21 runs (20 atoms, 4×4×4 k-mesh): 12 to 26 s each on 4 vCPUs (AMD EPYC), summing to 6.8 min.", "Our DFT code, r²SCAN single point, 56 runs (40 atoms, 32 k-points): 11 to 25 s each on 16 vCPUs (AMD EPYC), summing to 13 min.", "Our DFT code, r²SCAN DFPT permittivity and Born charges with their ground state (20 atoms, 45 k-points, further k-points of its own for the field's response): 9 s on 16 vCPUs (AMD EPYC).", "phonopy, phonon spectrum and thermal properties from given force constants (20 atoms): 7 s on 4 vCPUs (AMD EPYC).", "phonopy, phonon density of states from given force constants (20 atoms): 4 s on 4 vCPUs (AMD EPYC).", "Together these used 4.1 vCPU-hours."]}}